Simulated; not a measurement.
{"formula": "Co", "space_group": "P6_3/mmc", "property": "Bader charges", "method": {"name": "r²SCAN, with Bader's analysis of the density", "program": "our DFT code", "known_error": "In our tests on over 100 crystals, our DFT code's and VASP's mean charges of an element differed by 0.01 e in the median, and by about 0.3 e at most, in perchlorates, where our DFT code's match a calculation with all the electrons."}, "notes": ["A Bader charge is not an oxidation state: in a salt it's usually smaller, and in an alloy it also counts how the atoms share the space.", "Our own script averages the atoms' charges, and gives any maximum of the density on a bond between two like atoms of a non-metal or metalloid to those atoms.", "Electrons between the atoms, as in an electride, count as an atom's unless the density has a maximum there.", "The remaining notes are on the crystal's structure and ground state.", "A crystal with this formula and space group has been made, but this one began from another, predicted structure, and needn't have the same arrangement of atoms.", "r²SCAN can give a metal moments that are too large, or that the real one lacks, and can choose the wrong order."], "values": {"mean_charges_e": {"Co": 0.0}, "mean_basin_volumes_Å3": {"Co": 10.7}}, "structure": {"cell": {"a": 2.472, "c": 8.072}, "sites": [["Co", "2a", 0, 0, 0], ["Co", "2c", "1/3", "2/3", 0.25]], "relaxed_in": "r²SCAN", "starting_structure": "a calculated one from the Alexandria database"}, "ground_state": {"method": "r²SCAN", "program": "our DFT code", "energy_above_hull_meV_per_atom": 23, "magnetic_order": "ferromagnetic"}, "notes_on_the_results": {"notes": ["The remaining notes are on the crystal's structure and ground state.", "The crystal lies 23 meV per atom above another structure of this formula, one from the Materials Project in space group Im-3m."]}, "run_times": {"this_property": ["Our DFT code, r²SCAN single point with Bader charges (4 atoms, 6,561 k-points, spin-polarised): 49 s on 4 vCPUs (AMD EPYC)."]}}